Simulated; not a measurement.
{"step": "HCHO* → HCO* + H*", "covered_by": "CH2CHCHCH2*, 2 in the cell, or 1.8 a nm²", "face": "Mo(110)", "about": "Part of a network of reactions for the thermal atomic layer deposition of Mo on itself. The slab was cut from the crystal at rev-vdW-DF2's lattice (a = 3.149 Å), and is 6.7 Å thick, with its lowest 50% of atoms held. In rev-vdW-DF2's tests of this slab with Cl, CO and an adatom, a finer k-mesh than the energies' moved an energy of adsorption by up to 0.03 eV (1.5%), a wider cell (where the site was the same) by 0.02 eV (0.8%), and more held layers by 0.02 eV (0.9%), where the percentages are of those energies' mean size. ", "method": "Plane-wave PAW DFT in our DFT code. rev-vdW-DF2 made the structures and vibrations, from starts that learned potentials proposed, and r²SCAN+rVV10, optB88-vdW and RPBE are single points on those structures. optB88-vdW is close kin to rev-vdW-DF2, so their agreement shows little. RPBE has no dispersion, so it binds large fragments too weakly, to the slab and to each other. A star marks what is adsorbed. Energies are electronic, with no zero-point energy unless they say so. PET-MAD ran with D3 dispersion. The slab is Mo64, with its lowest 32 atoms held, in a cell of 1.12 nm² by 22.5 Å, with a dipole correction. Its k-mesh is 2×2 shifted for structures and 3×3 for energies, which are extrapolated from a Gaussian smearing of 0.2 eV. Each energy had a search for lower electronic states. rev-vdW-DF2's also tested for a magnet, and the other methods have spin only where it found one. In a bond or a structure the slab's atoms are marked (s) and the layer's (l), and z is from the slab's highest atom under the layer alone. Atoms count as bonded within 1.22 times the sum of their covalent radii plus 0.1 Å, and hollows of different stacking aren't told apart. Wavenumbers are with the slab held still, so by the reduced mass the stretch of a bond to one of its atoms is too low, by up to about half where that atom is much the lighter. The layer is held still too, so the stretch of a heavy atom's bond to one of its light atoms can be several times too low. The layer's copies are spectators, and whatever the equation names is added to them. Every structure has that same count, which stay whole on the slab but are arranged anew, and its energy is taken against the layer alone, as its own search arranged it, which needn't be the lowest way. What is added can squeeze the spectators into the rest of a small cell, which can cost more than on a wide face at this coverage. Only a metal atom that is added, bare or in a complex, may bond to spectators, and not if one of its ligands is their like. Any other bond to one counts as another species, and so as another step. Whether such a layer would form, or last at a process's temperature, isn't tested here. Each reactant and product is at its lowest found, in a cell of its own with the whole layer.", "the_layer_alone_in_rev-vdW-DF2": {"copies_by_their_bonds": {"C to 2 Mo (×4); H to 1 Mo": 1, "C to 1 Mo; C to 2 Mo (×2); C to 3 Mo; H to 1 Mo (×2)": 1}}, "search": "The learned potential PET-MAD began 18 scans and 40 guesses with the bonds half made, tried tops in 64 further arrangements of the spectators, and refined the lowest. DFT tried 3 of its lowest paths, and a lower one may exist. Moves between sites, of the spectators too, are taken to be faster than the step.", "known_errors": ["Against 15 barriers of small molecules on Ru, Rh, Ir and NiAl, derived from measurements (three are those of functionals that match molecular beams, one of them RPBE), the mean absolute error was 0.41 eV (46% of the mean size) in rev-vdW-DF2, 0.50 (55%) in r²SCAN+rVV10, 0.35 (39%) in optB88-vdW and 0.16 (18%) in RPBE. On average rev-vdW-DF2 put the 7 from the gas 0.56 eV (77%) too low, the 5 splittings on the surface 0.29 eV (31%) too low and the 3 recombinations 0.28 eV (22%) too high. In rev-vdW-DF2, 29 differences between them of over 0.2 eV (0.87 on average) were 58% off, and 86% had the right sign. So rev-vdW-DF2 missed our pass mark (0.2 eV and 25%, with differences under 50% off and 85% right in sign). RPBE met it. Trends between faces are barely tested. No measured case had a halogen, a precursor or a large ligand, or was on Mo or a silicide.", "That check is of clean faces. Among spectators only two values were checked, water's binding among O on Ru and CO's barrier to burning among O on Rh (with 0.44 of a layer, against the measured 0.5), and the mean absolute error was 0.18 eV (20% of the mean size) in rev-vdW-DF2, 0.33 (37%) in r²SCAN+rVV10, 0.18 (21%) in optB88-vdW and 0.27 (30%) in RPBE. These are too few for a pass.", "A lower arrangement may exist. A fragment that is no step's reactant has seldom had such a start.", "Of 161 random states and tops on covered faces, a search twice as long from another seed found one lower by over 0.1 eV for 29 (18%), by 1.12 eV at most, and only a higher one for 25. It found one for 1 of the 2 that had none.", "In 14 random cases with no spin in the narrower cells, VASP's r²SCAN+rVV10 gave the saddles' heights over their two ends within 0.008 eV of this program's on average (1.0% of their mean size), and 0.04 eV at worst."], "outcome": "The top is a saddle that was converged on DFT's forces, with a negative curvature along its mode. DFT relaxations from its two sides gave the structures before and after it. Those could stop at 0.05 eV/Å, so either may be a shelf and no true minimum.", "top_above_the_reactants_eV": {"covered": {"rev-vdW-DF2": 0.4, "r²SCAN+rVV10": 0.42, "optB88-vdW": 0.43, "RPBE": 0.43, "range": "0.03 eV, 7% of their mean size (0.03 eV without RPBE)"}, "clean": {"rev-vdW-DF2": 0.41, "r²SCAN+rVV10": 0.43, "optB88-vdW": 0.43, "RPBE": 0.42}}, "top_above_the_free_molecule_eV": {"covered": {"rev-vdW-DF2": -2.04, "r²SCAN+rVV10": -2.3, "optB88-vdW": -1.99, "RPBE": -1.15, "range": "1.15 eV, 61% of their mean size (0.31 eV without RPBE)", "signs": "agree"}, "clean": {"rev-vdW-DF2": -1.98, "r²SCAN+rVV10": -2.25, "optB88-vdW": -1.9, "RPBE": -1.15}}, "top_above_the_products_eV": {"covered": {"rev-vdW-DF2": 0.97, "r²SCAN+rVV10": 1.09, "optB88-vdW": 0.93, "RPBE": 0.87, "range": "0.22 eV, 23% of their mean size (0.16 eV without RPBE)"}, "clean": {"rev-vdW-DF2": 0.87, "r²SCAN+rVV10": 0.93, "optB88-vdW": 0.88, "RPBE": 0.84}}, "reaction_energy_eV": {"covered": {"rev-vdW-DF2": -0.57, "r²SCAN+rVV10": -0.68, "optB88-vdW": -0.5, "RPBE": -0.43, "range": "0.25 eV, 46% of their mean size (0.18 eV without RPBE)", "signs": "agree"}, "clean": {"rev-vdW-DF2": -0.46, "r²SCAN+rVV10": -0.49, "optB88-vdW": -0.44, "RPBE": -0.42}}, "rise_of_the_top_from_the_clean_face_eV": {"rev-vdW-DF2": -0.06, "r²SCAN+rVV10": -0.06, "optB88-vdW": -0.09, "RPBE": -0.01, "range": "0.08 eV, of values near zero (0.03 eV without RPBE)", "signs": "too near zero to tell"}, "rates": {"about": "By transition-state theory, at kT/h over the highest in free energy of the top and the two sides, with no tunnelling, diffusion or count of equivalent paths. Where two fragments meet, a constant is per site, and is to be multiplied by both coverages. The adsorbate's atoms vibrate harmonically on a rigid slab, with imaginary modes and those under 50 cm⁻¹ raised to that, which understates the entropy of what is loosely bound. They leave out the layer's own vibrations and the entropy of its arrangements.", "°C": [200, 300, 400], "forward": {"rev-vdW-DF2_zero_point_change_to_the_top_eV": -0.13, "rev-vdW-DF2_prefactor_over_the_top_at_300_°C_per_s": "9.7e+12", "log10_rate_constant_per_s": {"rev-vdW-DF2": [10.0, 10.6, 11.0], "r²SCAN+rVV10": [9.9, 10.5, 10.9], "optB88-vdW": [9.7, 10.3, 10.8], "RPBE": [9.7, 10.3, 10.8], "range": [0.3, 0.3, 0.2], "range_without_RPBE": [0.3, 0.3, 0.2]}}, "backward": {"rev-vdW-DF2_zero_point_change_to_the_top_eV": -0.02, "rev-vdW-DF2_prefactor_over_the_top_at_300_°C_per_s": "9.8e+12", "log10_rate_constant_per_s": {"rev-vdW-DF2": [2.8, 4.6, 5.9], "r²SCAN+rVV10": [1.5, 3.5, 5.0], "optB88-vdW": [3.2, 4.9, 6.2], "RPBE": [3.9, 5.5, 6.7], "range": [2.4, 2.0, 1.7], "range_without_RPBE": [1.7, 1.4, 1.2]}}, "from_the_gas": {"about": "Of an ideal gas that is trapped at every collision, and then either leaves or takes this step, on 15 sites a nm². It assumes a free way to where the path begins, which may be a ready hole in the layer, so the real chance may be orders of magnitude lower.", "collisions_per_site_and_s_at_10_Pa": [15000.0, 13000.0, 12000.0], "log10_chance_per_collision_if_the_way_in_is_free": {"rev-vdW-DF2": [0.0, 0.0, 0.0], "r²SCAN+rVV10": [0.0, 0.0, 0.0], "optB88-vdW": [0.0, 0.0, 0.0], "RPBE": [0.0, 0.0, 0.0], "range": [0.0, 0.0, 0.0], "range_without_RPBE": [0.0, 0.0, 0.0]}}}, "in_rev-vdW-DF2": {"apart": {"HCHO*": "C to 3 Mo; H to 1 Mo; O to 2 Mo", "HCO*": "C to 3 Mo; O to 2 Mo", "H*": "H to 3 Mo"}, "along_the_path": {"before": {"eV_against_the_top_on_the_structures_mesh": -0.39, "parting_C1–H2_Å": 1.15, "bonded": "C to 3 Mo; H to 1 Mo; O to 2 Mo"}, "top": {"eV_against_the_top_on_the_structures_mesh": 0.0, "parting_C1–H2_Å": 1.64, "bonded": "C to 3 Mo; H to 1 Mo; O to 2 Mo"}, "after": {"eV_against_the_top_on_the_structures_mesh": -0.88, "parting_C1–H2_Å": 3.22, "bonded": "C to 3 Mo; H to 3 Mo; O to 2 Mo"}}, "at_the_top": {"bonds_to_the_slab_Å": {"C1–Mo(s)": [2.17, 2.38, 2.48], "H2–Mo(s)": [1.79], "O4–Mo(s)": [2.12, 2.21]}, "own_bonds_Å": {"C1–H3": 1.1, "C1–O4": 1.4}, "bader_charge_e": -1.2, "bader_charges_e": {"C1": 0.01, "H2": -0.19, "H3": 0.05, "O4": -1.07}, "work_function_eV": {"the_layer_alone": 3.87, "with_it": 3.84}, "wavenumbers_cm-1": "918i 191 247 324 391 482 604 817 945 1184 1646 2927", "to_the_nearest_spectators_Å": ["O4–C(l) 3.03", "O4–C(l) 3.34"], "structure_Å": "C1 0.00 0.00 1.49; H2 -1.44 -0.79 1.64; H3 0.48 -0.33 2.43; O4 -0.43 1.33 1.59; Mo(s) -1.05 -1.03 -0.09; Mo(s) 1.68 -0.92 -0.09; Mo(s) 0.82 1.57 -0.10; Mo(s) -2.01 1.72 0.09; C(l) -3.44 1.62 1.86; C(l) 1.19 4.23 1.85"}}, "doubts": ["The barrier to getting through the layer from the gas has no estimate here, and may be what limits this step."], "run_times": ["a search for a fragment's layers with the learned potential PET-MAD (114 atoms): 840 s on 16 vCPUs (AMD EPYC).", "anneals by molecular dynamics, and relaxations with a learned potential, and not DFT (84 atoms): 120 s on one shared H100.", "relaxations with a learned potential, and not DFT (84 atoms): 2 s on one shared H100.", "rev-vdW-DF2 relaxation of a slab in our DFT code, 5 runs (84 atoms): 75 to 112 s each on 16 vCPUs (AMD EPYC).", "rev-vdW-DF2 single point on a slab in our DFT code, with a search for lower electronic states, 4 runs (84 to 88 atoms): 33 to 620 s each on 16 vCPUs (AMD EPYC, Intel Xeon).", "a search for a fragment's poses with the learned potential PET-MAD (68 atoms): 79 s on 16 vCPUs (AMD EPYC).", "a search for a step's saddles with the learned potential PET-MAD, 2 runs (68 to 88 atoms): 468 to 639 s each on 16 vCPUs (AMD EPYC).", "a search for a fragment's poses among spectators with the learned potential PET-MAD (88 atoms): 540 s on 16 vCPUs (Intel Xeon).", "rev-vdW-DF2 search for a saddle and its ends in our DFT code, with the learned potential PET-MAD choosing the steps (88 atoms): 871 s on 16 vCPUs (AMD EPYC).", "r²SCAN+rVV10 single point on a slab in our DFT code, with a search for lower electronic states, 2 runs (84 to 88 atoms): 128 to 206 s each on 16 vCPUs (AMD EPYC).", "optB88-vdW single point on a slab in our DFT code, with a search for lower electronic states, 2 runs (84 to 88 atoms): 68 to 70 s each on 16 vCPUs (AMD EPYC, Intel Xeon).", "RPBE single point on a slab in our DFT code, with a search for lower electronic states, 2 runs (84 to 88 atoms): 57 to 137 s each on 16 vCPUs (AMD EPYC, Intel Xeon).", "rev-vdW-DF2 force constants of an adsorbate by finite differences in our DFT code (88 atoms): 501 s on 16 vCPUs (Intel Xeon)."]}